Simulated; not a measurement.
{"series": "Splitting the dimer of M(NEtMe)2, in the gas", "what_changes": "the central atom, M", "about": "These values are gathered from the members' own records, and the series may have further members that aren't given here. A pair of members is compared in the methods that have both. The methods disagree on it if two put it in opposite orders, each by more than any stated margin, and it's otherwise too close to tell if one is within that margin. Signs are counted likewise. A percentage is null where the mean size is within the margin. Agreement between methods doesn't show that they're right.", "quantities": [{"quantity": "the reaction's enthalpy at 298 K, in kJ/mol", "methods_and_checks": ["Single points, in Gaussian bases, on PBE0-D3(BJ) structures, with shared vibrational and spin–orbit terms. CCSD(T) is in a triple-zeta basis, with MP2's correction to quadruple zeta. A member may never have been made. The check that follows covers only the members that are marked as within it. On 20 measured enthalpies of splitting dimers (halides of Li, Na, K, Al, Ga, In, Sn and Fe, and Al2Me6), ωB97M-V is off by a mean of 5 kJ/mol (3.1%), and passes the marks that were set beforehand."], "members": [{"member": "Be(NEtMe)2", "note": "The dimer is bridged by 2 NEtMe.", "ωB97M-V": 219.6, "PBE0-D3(BJ)": 224.9, "r²SCAN-D4": 215.3, "ωB97M(2)": 220.1}, {"member": "Mg(NEtMe)2", "note": "The dimer is bridged by 2 NEtMe.", "ωB97M-V": 252.6, "PBE0-D3(BJ)": 255.8, "r²SCAN-D4": 248.2, "ωB97M(2)": 253.2}, {"member": "Sr(NEtMe)2", "note": "The dimer is bridged by 3 NEtMe.", "ωB97M-V": 249.6, "PBE0-D3(BJ)": 237.1, "r²SCAN-D4": 236.9, "ωB97M(2)": 250.8}, {"member": "Ba(NEtMe)2", "note": "The dimer is bridged by 3 NEtMe.", "ωB97M-V": 220.1, "PBE0-D3(BJ)": 201.7, "r²SCAN-D4": 200.0, "ωB97M(2)": 218.5}, {"member": "Zn(NEtMe)2", "note": "The dimer is bridged by 2 NEtMe.", "ωB97M-V": 164.8, "PBE0-D3(BJ)": 160.7, "r²SCAN-D4": 158.6, "ωB97M(2)": 168.1}, {"member": "Cd(NEtMe)2", "note": "The dimer is bridged by 2 NEtMe.", "ωB97M-V": 152.5, "PBE0-D3(BJ)": 141.6, "r²SCAN-D4": 141.8, "ωB97M(2)": 152.1}, {"member": "Ge(NEtMe)2", "note": "The dimer is bridged by 2 NEtMe.", "ωB97M-V": 77.2, "PBE0-D3(BJ)": 71.3, "r²SCAN-D4": 67.1, "ωB97M(2)": 76.9}, {"member": "Sn(NEtMe)2", "note": "The dimer is bridged by 2 NEtMe.", "ωB97M-V": 134.8, "PBE0-D3(BJ)": 122.0, "r²SCAN-D4": 116.9, "ωB97M(2)": 131.5}, {"member": "Pb(NEtMe)2", "note": "The dimer is bridged by 2 NEtMe.", "ωB97M-V": 143.4, "PBE0-D3(BJ)": 133.2, "r²SCAN-D4": 129.6, "ωB97M(2)": 140.6}], "agreement": {"margin": 4.0, "all methods": {"on_each_member's_sign": {"agree": 9, "disagree": 0}, "on_each_pair's_order": {"agree": 34, "disagree": 0, "too_close_to_tell": 2}}, "PBE0-D3(BJ) against ωB97M-V": {"on_each_member's_sign": {"agree": 9, "disagree": 0}, "on_each_pair's_order": {"agree": 34, "disagree": 0, "too_close_to_tell": 2}, "mean_difference": -7.37, "mean_absolute_difference_as_percent_of_the_mean_size": 5.2, "mean_absolute_difference_in_changes_between_members_as_percent_of_their_mean_size": 13.0}, "r²SCAN-D4 against ωB97M-V": {"on_each_member's_sign": {"agree": 9, "disagree": 0}, "on_each_pair's_order": {"agree": 34, "disagree": 0, "too_close_to_tell": 2}, "mean_difference": -11.1, "mean_absolute_difference_as_percent_of_the_mean_size": 6.2, "mean_absolute_difference_in_changes_between_members_as_percent_of_their_mean_size": 9.6}, "ωB97M(2) against ωB97M-V": {"on_each_member's_sign": {"agree": 9, "disagree": 0}, "on_each_pair's_order": {"agree": 34, "disagree": 0, "too_close_to_tell": 2}, "mean_difference": -0.311, "mean_absolute_difference_as_percent_of_the_mean_size": 0.9, "mean_absolute_difference_in_changes_between_members_as_percent_of_their_mean_size": 3.5}}}]}